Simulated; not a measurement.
{"material": "amorphous Ta₂O₅ on monolayer WSe₂", "family": "amorphous insulators on monolayer channels", "design": {"channel": "WSe2", "host": "Ta", "guest": null, "share": 0.2, "nitrogen": 0}, "what": "one periodic stack of amorphous Ta₂O₅ and monolayer WSe₂, with two interfaces", "formula": "Ta34W12H8O89Se24", "method": "A stack is periodic, with one perfect trigonal prismatic sheet of 12 formula units between the two faces of a film of the insulator. The film was melted and quenched alone by the learned potential PET-MAD, with every mass set to 25 u, and four hydrogens on each face, which extra anions balance (two H₂O in an oxide). Restraints kept it within 21 Å, the anions apart, and each hydrogen on an anion near its face. That potential, with D3's dispersion, laid the sheet on the film and set the stack's height. Then r²SCAN+rVV10 relaxed its atoms for up to about eight steps at Γ, and r²SCAN at one other k-point lined up the sheet and the film's middle by the potentials at their atoms. The insulator's edges are medians over 6 cells of the glass alone, which PET-MAD quenched and r²SCAN relaxed. They are from PBE0 with 1/ε∞ of exact exchange, in one snapshot of PET-MAD's zero-point and 300 K vibrations. The sheet is cut from the 2H crystal, as r²SCAN+rVV10 relaxes that. Its edges are the free sheet's in HSE06, each moved as spin–orbit coupling moves r²SCAN's. The code is our DFT code, but for the crystal, the spin–orbit shifts and the glass's ε∞, which are VASP's.", "check_against_measurements": {"summary": "This method failed its check, against 20 barriers for holes by photoemission on MoS₂ and WS₂ of one or more layers. A change of insulator was 1.31 eV off (root mean square), where 0.5 was allowed and predicting no change gives 1.28. The values were 1.0 eV off, and the worst, one each of TiO₂ and ZnO, 2.5 eV. Three changes of channel on silica were 0.95 eV off, against 0.57. Six conduction edges by internal photoemission were from 0.4 eV too low to 1.4 eV too high. These figures are from before hydrogen was tethered to the anions in the melt. The channel's gap, which the barrier for electrons subtracts, is unchecked, as are the density, the permittivity and the bonds.", "properties": {}}, "caveats": ["The barriers rest on the dipoles of the film's faces, which the potential and the assumed amount of hydrogen set, and the standard errors leave that out. The potential feels no long-range field, and nothing keeps a film unpolarised. So a stack's barriers are for the film's middle, between faces whose own can differ by 2 eV. An insulator that is grown on a sheet may meet it quite differently, and its screening of the sheet's gap isn't included.", "A stack has a gap if r²SCAN gives it over 0.3 eV at its one k-point. The others are averaged in, and the mean is unsound if they are the majority.", "By our own rule, a cell is partly crystallised if its cations' strongest Bragg peak is over half a perfect crystal's. Glassy ones have 0.15 to 0.4 of it, and some lie between.", "The hybrid's gaps of these glasses can miss those of real films by about 2 eV either way. Silica's is 9.9 eV against a measured 8.9 (Afanas'ev and Stesmans, 2000).", "The quick quench leaves defects in some films, such as molecules of water, or silicon with under four anions."], "this_stack": {"electron_barrier_ev": 0.591, "hole_barrier_ev": 3.325, "r2scan_gap_at_one_k_point_ev": 2.086}, "mean_of_all_stacks": {"electron_barrier_ev": 0.277, "hole_barrier_ev": 3.639, "percent_with_a_gap": 100.0}, "partly_crystallised": false, "strongest_bragg_peak_of_the_cations": 0.266, "closest_pair_across_without_hydrogen": {"atoms": "Se–O", "angstrom": 2.99}, "hydrogens_on_no_anion": 0, "quench_ps": 13.8, "structure_from_learned_potential": {"lattice_angstrom": [[11.424, 0.0, 0.0], [-5.712, 9.894, 0.0], [0.0, 0.0, 25.975]], "sites_fractional": [["W", 0.1467, 0.6862, 0.0591], ["Se", 0.8128, 0.352, 0.9951], ["Se", 0.8137, 0.3528, 0.1228], ["W", 0.313, 0.0187, 0.0597], ["Se", 0.98, 0.6866, 0.9951], ["Se", 0.9799, 0.6852, 0.1235], ["W", 0.1455, 0.1854, 0.0601], ["Se", 0.814, 0.8533, 0.9959], ["Se", 0.813, 0.8525, 0.1239], ["W", 0.3128, 0.52, 0.0591], ["Se", 0.9789, 0.1856, 0.9964], ["Se", 0.9795, 0.1875, 0.1235], ["W", 0.4796, 0.8537, 0.0589], ["Se", 0.147, 0.5198, 0.9949], ["Se", 0.1467, 0.5198, 0.1234], ["W", 0.4795, 0.3514, 0.0597], ["Se", 0.1463, 0.0185, 0.9964], ["Se", 0.1462, 0.019, 0.1241], ["W", 0.647, 0.6865, 0.0595], ["Se", 0.3127, 0.3516, 0.996], ["Se", 0.3134, 0.3535, 0.1236], ["W", 0.8129, 0.0196, 0.06], ["Se", 0.4806, 0.6864, 0.9952], ["Se", 0.4795, 0.6877, 0.1222], ["W", 0.646, 0.1855, 0.0594], ["Se", 0.3132, 0.8531, 0.9949], ["Se", 0.3131, 0.8522, 0.1236], ["W", 0.8142, 0.5195, 0.0591], ["Se", 0.4794, 0.1854, 0.9956], ["Se", 0.4798, 0.1854, 0.1236], ["W", 0.9798, 0.852, 0.06], ["Se", 0.6456, 0.5186, 0.9959], ["Se", 0.6473, 0.5187, 0.1228], ["W", 0.9803, 0.3537, 0.0592], ["Se", 0.6475, 0.0198, 0.9953], ["Se", 0.6458, 0.0195, 0.1237], ["O", 0.8113, 0.6824, 0.3425], ["Ta", 0.5867, 0.8819, 0.6846], ["Ta", 0.7417, 0.2901, 0.4686], ["O", 0.3229, 0.9414, 0.785], ["O", 0.3331, 0.729, 0.7378], ["O", 0.1024, 0.383, 0.6023], ["O", 0.8867, 0.2526, 0.7182], ["O", 0.0231, 0.1429, 0.6683], ["O", 0.1374, 0.7785, 0.72], ["O", 0.1576, 0.4354, 0.7522], ["Ta", 0.9552, 0.9956, 0.2868], ["O", 0.5505, 0.7097, 0.6644], ["Ta", 0.066, 0.8503, 0.5608], ["O", 0.1988, 0.7682, 0.3273], ["O", 0.6495, 0.4627, 0.4152], ["Ta", 0.6961, 0.5894, 0.7871], ["Ta", 0.3412, 0.5729, 0.4378], ["O", 0.9298, 0.3618, 0.2534], ["O", 0.1194, 0.6725, 0.8085], ["Ta", 0.7804, 0.3393, 0.7407], ["Ta", 0.145, 0.05, 0.684], ["Ta", 0.4038, 0.5956, 0.5515], ["O", 0.0126, 0.8604, 0.2821], ["O", 0.893, 0.4388, 0.4458], ["Ta", 0.4644, 0.3252, 0.429], ["O", 0.6502, 0.7917, 0.3801], ["O", 0.92, 0.1026, 0.5708], ["Ta", 0.0619, 0.6131, 0.4583], ["O", 0.108, 0.9221, 0.8494], ["Ta", 0.5666, 0.1449, 0.3616], ["Ta", 0.1456, 0.5959, 0.741], ["Ta", 0.5182, 0.0653, 0.8055], ["O", 0.3624, 0.0094, 0.3702], ["O", 0.083, 0.7241, 0.5996], ["O", 0.079, 0.9725, 0.7523], ["O", 0.1451, 0.1217, 0.314], ["O", 0.2614, 0.2016, 0.4208], ["O", 0.4498, 0.7099, 0.4825], ["O", 0.2478, 0.7752, 0.4381], ["Ta", 0.6637, 0.627, 0.3892], ["O", 0.2895, 0.6469, 0.5802], ["O", 0.5373, 0.9489, 0.3783], ["O", 0.6455, 0.9154, 0.5395], ["Ta", 0.3358, 0.8205, 0.3766], ["O", 0.4476, 0.2426, 0.3581], ["Ta", 0.0829, 0.8088, 0.7903], ["O", 0.4974, 0.4595, 0.7988], ["Ta", 0.7437, 0.078, 0.5711], ["Ta", 0.2431, 0.0942, 0.3647], ["O", 0.7061, 0.3638, 0.527], ["O", 0.8618, 0.0361, 0.3432], ["O", 0.0602, 0.543, 0.5251], ["O", 0.7286, 0.1604, 0.4026], ["O", 0.4311, 0.8769, 0.6533], ["O", 0.5566, 0.2127, 0.4379], ["O", 0.6637, 0.1727, 0.5977], ["O", 0.7017, 0.2029, 0.7948], ["Ta", 0.0862, 0.5536, 0.5978], ["Ta", 0.6792, 0.647, 0.2709], ["O", 0.0042, 0.1585, 0.7894], ["O", 0.5872, 0.9482, 0.8361], ["Ta", 0.0917, 0.2201, 0.5964], ["Ta", 0.7385, 0.8159, 0.5108], ["O", 0.8752, 0.9626, 0.8469], ["Ta", 0.7254, 0.9786, 0.3929], ["O", 0.3739, 0.6767, 0.3744], ["O", 0.7047, 0.3191, 0.332], ["O", 0.6816, 0.5188, 0.6192], ["O", 0.6032, 0.6783, 0.5509], ["Ta", 0.0772, 0.0685, 0.8338], ["Ta", 0.5551, 0.5398, 0.6568], ["Ta", 0.7079, 0.8921, 0.8147], ["O", 0.968, 0.5781, 0.2957], ["O", 0.432, 0.2991, 0.5003], ["O", 0.5585, 0.5603, 0.3246], ["O", 0.0503, 0.9308, 0.6307], ["O", 0.462, 0.3904, 0.698], ["O", 0.2436, 0.0063, 0.5504], ["O", 0.5423, 0.6048, 0.221], ["O", 0.5318, 0.9895, 0.735], ["O", 0.4787, 0.2002, 0.7697], ["O", 0.6618, 0.2713, 0.2261], ["O", 0.184, 0.2197, 0.5371], ["O", 0.8917, 0.4446, 0.6075], ["O", 0.0954, 0.1502, 0.8987], ["O", 0.3031, 0.4654, 0.5032], ["O", 0.2413, 0.1942, 0.6255], ["O", 0.7193, 0.9956, 0.6415], ["O", 0.2196, 0.232, 0.725], ["O", 0.6902, 0.3241, 0.6803], ["O", 0.4644, 0.094, 0.8714], ["O", 0.8938, 0.7159, 0.7924], ["Ta", 0.3357, 0.196, 0.5601], ["O", 0.5458, 0.0772, 0.2939], ["O", 0.8974, 0.8505, 0.5435], ["O", 0.3006, 0.0336, 0.6845], ["O", 0.7246, 0.5503, 0.8728], ["O", 0.6444, 0.7123, 0.8255], ["O", 0.6786, 0.6217, 0.7195], ["Ta", 0.0183, 0.7486, 0.337], ["O", 0.2588, 0.2012, 0.8195], ["O", 0.9871, 0.661, 0.4013], ["O", 0.773, 0.8333, 0.268], ["Ta", 0.3919, 0.2976, 0.765], ["O", 0.4133, 0.484, 0.6052], ["O", 0.1569, 0.5204, 0.4334], ["O", 0.7091, 0.9049, 0.7438], ["O", 0.7277, 0.7023, 0.4572], ["Ta", 0.3376, 0.8959, 0.7115], ["O", 0.9468, 0.4971, 0.7425], ["O", 0.1033, 0.9183, 0.3782], ["O", 0.4489, 0.4918, 0.4157], ["O", 0.7553, 0.5455, 0.2473], ["O", 0.1345, 0.5743, 0.6694], ["O", 0.787, 0.9605, 0.4565], ["O", 0.718, 0.4393, 0.7828], ["O", 0.0527, 0.7577, 0.5001], ["O", 0.4939, 0.2604, 0.5969], ["O", 0.7895, 0.1858, 0.5081], ["Ta", 0.7828, 0.3943, 0.2683], ["Ta", 0.0483, 0.2546, 0.7301], ["Ta", 0.6982, 0.3569, 0.6038], ["O", 0.9705, 0.0847, 0.2305], ["H", 0.0422, 0.5609, 0.2927], ["H", 0.5785, 0.1351, 0.2627], ["H", 0.9181, 0.2812, 0.2366], ["H", 0.4566, 0.5223, 0.2203], ["H", 0.7578, 0.4874, 0.8732], ["H", 0.1811, 0.2265, 0.9084], ["H", 0.785, 0.6264, 0.8939], ["H", 0.3733, 0.0691, 0.8807]]}, "structure_after_r2scan": {"lattice_angstrom": [[11.424, 0.0, 0.0], [-5.712, 9.894, 0.0], [0.0, 0.0, 25.975]], "sites_fractional": [["W", 0.1521, 0.7247, 0.0594], ["Se", 0.8179, 0.3903, 0.9948], ["Se", 0.8194, 0.3926, 0.1236], ["W", 0.3188, 0.0575, 0.0606], ["Se", 0.9859, 0.7259, 0.995], ["Se", 0.985, 0.7235, 0.1239], ["W", 0.1501, 0.223, 0.0603], ["Se", 0.8193, 0.8924, 0.9954], ["Se", 0.8171, 0.8902, 0.1245], ["W", 0.3183, 0.5582, 0.059], ["Se", 0.9838, 0.2239, 0.996], ["Se", 0.9842, 0.2252, 0.1244], ["W", 0.4852, 0.8917, 0.0594], ["Se", 0.1515, 0.558, 0.9949], ["Se", 0.152, 0.558, 0.1237], ["W", 0.4843, 0.3896, 0.0594], ["Se", 0.1522, 0.0559, 0.997], ["Se", 0.151, 0.0569, 0.125], ["W", 0.6516, 0.7252, 0.0593], ["Se", 0.3164, 0.3889, 0.9955], ["Se", 0.3184, 0.3915, 0.1236], ["W", 0.8179, 0.0578, 0.0602], ["Se", 0.4851, 0.7253, 0.9947], ["Se", 0.4847, 0.7252, 0.1232], ["W", 0.6515, 0.2246, 0.0599], ["Se", 0.3186, 0.8921, 0.9953], ["Se", 0.3185, 0.8902, 0.1243], ["W", 0.8195, 0.558, 0.0588], ["Se", 0.4843, 0.2231, 0.9956], ["Se", 0.4855, 0.225, 0.1245], ["W", 0.9843, 0.8905, 0.0603], ["Se", 0.6509, 0.5578, 0.9955], ["Se", 0.653, 0.5576, 0.1225], ["W", 0.9852, 0.3915, 0.0594], ["Se", 0.6522, 0.0584, 0.9954], ["Se", 0.6511, 0.058, 0.1244], ["O", 0.81, 0.6698, 0.3422], ["Ta", 0.5812, 0.8688, 0.6851], ["Ta", 0.7357, 0.2754, 0.4688], ["O", 0.3294, 0.9381, 0.7864], ["O", 0.3396, 0.7252, 0.7369], ["O", 0.1035, 0.3751, 0.605], ["O", 0.8921, 0.2447, 0.7168], ["O", 0.024, 0.1321, 0.6682], ["O", 0.142, 0.7746, 0.7212], ["O", 0.1666, 0.4341, 0.7489], ["Ta", 0.9519, 0.9836, 0.287], ["O", 0.5444, 0.6971, 0.6624], ["Ta", 0.0673, 0.8412, 0.5577], ["O", 0.1952, 0.7511, 0.3269], ["O", 0.6454, 0.4488, 0.4147], ["Ta", 0.6934, 0.5776, 0.7874], ["Ta", 0.34, 0.5617, 0.4374], ["O", 0.9215, 0.3484, 0.2524], ["O", 0.1235, 0.6692, 0.8082], ["Ta", 0.7846, 0.3295, 0.7408], ["Ta", 0.1412, 0.0382, 0.6834], ["Ta", 0.4037, 0.5846, 0.5515], ["O", 0.0129, 0.8495, 0.2831], ["O", 0.8921, 0.4223, 0.4474], ["Ta", 0.459, 0.3115, 0.4291], ["O", 0.6493, 0.7791, 0.3802], ["O", 0.919, 0.0972, 0.5705], ["Ta", 0.0601, 0.5969, 0.4571], ["O", 0.1026, 0.9149, 0.8496], ["Ta", 0.5636, 0.1312, 0.3613], ["Ta", 0.1509, 0.594, 0.7414], ["Ta", 0.5238, 0.0584, 0.8074], ["O", 0.359, 0.9939, 0.3706], ["O", 0.0821, 0.7151, 0.5971], ["O", 0.0766, 0.9607, 0.7511], ["O", 0.1423, 0.108, 0.3151], ["O", 0.2576, 0.1826, 0.4227], ["O", 0.454, 0.698, 0.4823], ["O", 0.2499, 0.7593, 0.4381], ["Ta", 0.663, 0.6136, 0.3879], ["O", 0.2921, 0.6372, 0.5816], ["O", 0.5344, 0.9341, 0.3791], ["O", 0.6417, 0.8967, 0.5425], ["Ta", 0.3339, 0.8059, 0.3758], ["O", 0.4423, 0.2275, 0.3584], ["Ta", 0.0798, 0.8023, 0.7911], ["O", 0.4959, 0.4462, 0.797], ["Ta", 0.7397, 0.0623, 0.5723], ["Ta", 0.2391, 0.0786, 0.3654], ["O", 0.7042, 0.3514, 0.5275], ["O", 0.8609, 0.0231, 0.3442], ["O", 0.0671, 0.5371, 0.5248], ["O", 0.7245, 0.1477, 0.402], ["O", 0.4315, 0.8742, 0.6534], ["O", 0.5516, 0.1994, 0.4381], ["O", 0.6655, 0.1623, 0.5985], ["O", 0.7082, 0.1917, 0.7939], ["Ta", 0.0869, 0.5457, 0.5982], ["Ta", 0.669, 0.6337, 0.269], ["O", 0.0178, 0.1653, 0.7906], ["O", 0.5823, 0.9352, 0.8368], ["Ta", 0.0919, 0.2121, 0.5966], ["Ta", 0.7344, 0.8001, 0.5108], ["O", 0.876, 0.9581, 0.8417], ["Ta", 0.7225, 0.9649, 0.3931], ["O", 0.3726, 0.6621, 0.3736], ["O", 0.6966, 0.304, 0.3311], ["O", 0.6833, 0.5086, 0.6196], ["O", 0.6034, 0.6611, 0.5518], ["Ta", 0.0794, 0.067, 0.8357], ["Ta", 0.5549, 0.53, 0.6559], ["Ta", 0.7022, 0.8767, 0.8157], ["O", 0.9599, 0.5658, 0.2932], ["O", 0.432, 0.2926, 0.5007], ["O", 0.5546, 0.5489, 0.3247], ["O", 0.0525, 0.9222, 0.6289], ["O", 0.4623, 0.3801, 0.6964], ["O", 0.2453, 0.9987, 0.5484], ["O", 0.534, 0.6052, 0.2211], ["O", 0.5351, 0.9839, 0.7352], ["O", 0.4856, 0.1923, 0.7681], ["O", 0.6518, 0.2469, 0.2274], ["O", 0.1832, 0.2115, 0.5371], ["O", 0.8933, 0.4351, 0.6061], ["O", 0.0926, 0.1508, 0.8985], ["O", 0.298, 0.4559, 0.5036], ["O", 0.2406, 0.1842, 0.625], ["O", 0.7177, 0.9822, 0.6431], ["O", 0.221, 0.2217, 0.7236], ["O", 0.6944, 0.3139, 0.6799], ["O", 0.4878, 0.1079, 0.8718], ["O", 0.8926, 0.7052, 0.7911], ["Ta", 0.3355, 0.1873, 0.5604], ["O", 0.5412, 0.0597, 0.2946], ["O", 0.8966, 0.8376, 0.542], ["O", 0.3028, 0.031, 0.6857], ["O", 0.7163, 0.5279, 0.8705], ["O", 0.6462, 0.6989, 0.8289], ["O", 0.6739, 0.612, 0.7199], ["Ta", 0.0156, 0.7341, 0.3361], ["O", 0.2623, 0.1894, 0.8182], ["O", 0.9833, 0.6443, 0.4008], ["O", 0.7725, 0.8202, 0.2685], ["Ta", 0.3934, 0.2842, 0.7633], ["O", 0.4109, 0.4673, 0.6038], ["O", 0.1539, 0.5047, 0.4319], ["O", 0.6979, 0.8832, 0.745], ["O", 0.7221, 0.6872, 0.4568], ["Ta", 0.3415, 0.8953, 0.7127], ["O", 0.952, 0.4864, 0.7442], ["O", 0.1005, 0.9018, 0.3789], ["O", 0.4424, 0.4758, 0.4159], ["O", 0.7368, 0.5241, 0.2464], ["O", 0.1344, 0.5746, 0.6693], ["O", 0.7801, 0.9458, 0.4575], ["O", 0.7198, 0.4304, 0.7802], ["O", 0.0553, 0.7481, 0.4978], ["O", 0.4943, 0.2489, 0.5969], ["O", 0.7721, 0.1621, 0.5074], ["Ta", 0.7725, 0.3778, 0.2666], ["Ta", 0.056, 0.2519, 0.7293], ["Ta", 0.6981, 0.3458, 0.6043], ["O", 0.9671, 0.0765, 0.232], ["H", 0.0312, 0.545, 0.2877], ["H", 0.5737, 0.118, 0.2628], ["H", 0.9129, 0.2685, 0.2361], ["H", 0.4496, 0.5258, 0.2125], ["H", 0.763, 0.4794, 0.8782], ["H", 0.1683, 0.2297, 0.9135], ["H", 0.719, 0.5798, 0.9005], ["H", 0.427, 0.131, 0.8892]]}, "definitions": "The barrier for holes is the channel's valence edge less the insulator's, and that for electrons is the insulator's conduction edge less the channel's. By our own rule, the glass's valence edge passes over one filled level for every 20 anions, which in oxides usually puts it 0.2 to 0.7 eV under the highest, and with nitrogen can put it further. Its conduction edge passes over up to as many empty levels that are spread over fewer than ten atoms.", "run_times": ["r²SCAN and HSE06 on the channel in our DFT code, 2 runs (3 to 12 atoms): 24 to 45 s each on 16 vCPUs (AMD EPYC, Intel Xeon).", "melt, quench and vibrations of the glass with PET-MAD, 6 runs (98 atoms): 900 to 1,981 s each on 4 vCPUs (AMD EPYC, Intel Xeon).", "r²SCAN relaxation of the glass in our DFT code, 6 runs (98 atoms): 135 to 507 s each on 16 vCPUs (AMD EPYC, Intel Xeon).", "levels of the glass in our DFT code, once with HSE06 and twice with dielectric-dependent PBE0, 6 runs (98 atoms): 205 to 414 s each on 16 vCPUs (AMD EPYC).", "melt and quench of the film with PET-MAD, 16 runs (131 atoms): 1,099 to 2,170 s each on 4 vCPUs (AMD EPYC, Intel Xeon).", "relaxation of the sheet on the film with PET-MAD and D3, 16 runs (167 atoms): 365 to 688 s each on 4 vCPUs (AMD EPYC).", "r²SCAN+rVV10 relaxation of the stack in our DFT code, 16 runs (167 atoms): 73 to 326 s each on 16 vCPUs (AMD EPYC, Intel Xeon)."]}